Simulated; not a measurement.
{"formula": "La2Ti3O9", "space_group": "P-1", "property": "vacancy", "of": {"defect": "Ti vacancy", "charge": 0}, "method": {"name": "r²SCAN supercell, relaxed in a fixed cell", "program": "dft", "known_error": "In 25 pure metals the vacancy's energy was 0.3 eV from the measured one on average and up to 1.1 eV off, and five vacancies other than O's in compounds with a gap were 0.2 to 1.1 eV too low; no alloy or metallic compound was checked, and of magnetic compounds only two oxides, whose O vacancies were 0.3 and 0.9 eV too high."}, "notes": ["Only the neutral defect was calculated, though in a crystal with a gap a charged one may cost less.", "An element's sites are numbered in the order in which the structure lists them.", "The remaining notes are on the crystal's structure and ground state.", "In a wide-gap oxide of Ti, V, Nb, Ta, Mo or W, the gap in r²SCAN is typically 0 to 15% below the measured edge of absorption, by our tests."], "caution": "The crystal's structure or ground state is in some doubt; see the notes after the results.", "values": {"formation_energy_with_its_atom_put_in_its_element_eV": null, "element_as": null, "change_of_net_moment_muB": null}, "structure": {"cell": {"a": 5.839, "b": 7.977, "c": 8.858, "alpha": 108.43, "beta": 107.52, "gamma": 90.92}, "sites": [["La", "2i", 0.1206, 0.1924, 0.2147], ["La", "2i", 0.1937, 0.8171, 0.4193], ["Ti", "2i", 0.2378, 0.5218, 0.0058], ["Ti", "2i", 0.343, 0.4946, 0.6566], ["Ti", "2i", 0.424, 0.078, 0.8505], ["O", "2i", 0.005, 0.6703, 0.0555], ["O", "2i", 0.1191, 0.0055, 0.6908], ["O", "2i", 0.1572, 0.5655, 0.7953], ["O", "2i", 0.1448, 0.3072, 0.4988], ["O", "2i", 0.286, 0.9958, 0.0018], ["O", "2i", 0.3457, 0.5408, 0.2395], ["O", "2i", 0.4222, 0.6771, 0.6017], ["O", "2i", 0.4217, 0.9757, 0.3115], ["O", "2i", 0.4449, 0.3241, 0.9324]], "relaxed_in": "r²SCAN", "starting_structure": "a calculated one from the Materials Project"}, "ground_state": {"method": "r²SCAN", "program": "dft", "energy_above_hull_meV_per_atom": 46, "magnetic_order": "none"}, "notes_on_the_results": {"notes": ["Its energy isn't settled. Of the 71 atoms over 5.1 Å away, it moves 1 by more than the 0.5 Å that is allowed. The largest such move is O's 0.74 Å, so the supercell may be too small for it, or the crystal unstable. In a supercell of 112 atoms that repeats every 10.0 Å, the calculation gave 11.94 eV for the vacancy on Ti1, against ω-Ti (space group P6/mmm, lower in r²SCAN than its usual form). A lone vacancy's energy in this crystal may be very different, so nothing here counts as a value. A learned potential (PET-OMat) gave DFT its first guess. Ten further starting structures for DFT, on one of the sites, had a new bond or two between the vacancy's anions, or one anion moved into the empty site. Those gave no clearly lower form.", "The remaining notes are on the crystal's structure and ground state.", "Another structure of this formula, one from the Materials Project in space group C2, lies 16 meV per atom below the crystal."]}, "run_times": {"this_property": ["The learned potential PET-OMat, relaxations of a supercell with a vacancy (111 atoms, 3 defect positions): 7.5 min on 16 vCPUs (AMD EPYC).", "r²SCAN relaxation in a fixed cell, 17 runs (4 k-points): from 51 s (112 atoms, 8 steps) to 5.7 min (111 atoms, spin-polarised, 14 steps) on 16 vCPUs, summing to 38 min.", "r²SCAN single point, 35 runs: from 18 s (28 atoms, 48 k-points) to 74 s (111 atoms, 4 k-points, spin-polarised) on 16 vCPUs (AMD EPYC), summing to 28 min.", "r²SCAN single point (28 atoms, 16 k-points): 14 s on 4 vCPUs (AMD EPYC).", "Together these used 20 vCPU-hours.", "Its runs, timed or not, include those on the perfect crystal, but not any shared ones behind its element's energy."]}}